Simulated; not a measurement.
{"formula": "Cs2Ag2Ni(SCN)6·2H2O", "space_group": "P2_1/c", "property": "band gap", "method": {"name": "HSE06, without phonons or spin–orbit coupling", "program": "dft", "known_error": "In our tests on 44 magnetic insulators of 3d metals, HSE06 missed the measured gap, mostly an edge of absorption, by 0.7 eV on average, and was usually too wide."}, "notes": ["The least direct gap is taken within one spin.", "Excitations within a partly filled d shell can absorb light far below this gap.", "Coordinates of k are in the reciprocal axes of the conventional cell.", "The remaining notes are on the crystal's structure and ground state.", "r²SCAN+rVV10 can choose the wrong magnetic order, or give one to a crystal that really has none."], "caution": "The crystal's structure or ground state is in some doubt; see the notes after the results.", "values": {"band_gap_eV": 4.36, "gap_type": "indirect", "valence_top_at": "zone-boundary point k = (0.5, 0, 0)", "conduction_bottom_at": "Γ", "least_direct_gap_eV": 4.42, "least_direct_gap_at": "Γ"}, "structure": {"cell": {"a": 7.309, "b": 19.091, "c": 7.295, "beta": 95.72}, "sites": [["Cs", "4e", 0.2223, 0.1166, 0.4589], ["Ag", "4e", 0.2788, 0.7079, 0.0517], ["Ni", "2a", 0, 0, 0], ["C", "4e", 0.0209, 0.659, 0.6231], ["C", "4e", 0.1916, 0.5451, 0.1542], ["C", "4e", 0.4788, 0.1512, 0.9576], ["O", "4e", 0.274, 0.0166, 0.1136], ["N", "4e", 0.0101, 0.604, 0.5522], ["N", "4e", 0.1002, 0.5182, 0.2571], ["N", "4e", 0.4773, 0.1011, 0.8633], ["H", "4e", 0.3344, 0.0414, 0.0192], ["H", "4e", 0.3454, 0.5265, 0.6364], ["S", "4e", 0.0329, 0.7345, 0.7306], ["S", "4e", 0.3077, 0.5785, 0.9958], ["S", "4e", 0.4744, 0.2194, 0.0935]], "relaxed_in": "r²SCAN+rVV10", "starting_structure": "a calculated one from the Open Quantum Materials Database"}, "ground_state": {"method": "r²SCAN+rVV10", "program": "dft", "energy_above_hull_meV_per_atom": 180, "band_gap_eV": 2.64, "magnetic_order": "ferromagnetic", "kind_of_order_is_decided_in_this_method": false}, "notes_on_the_results": {"notes": ["Both edges belong to the minority spin.", "The remaining notes are on the crystal's structure and ground state.", "The magnetic order is undecided, since the lowest states are too close to rank with confidence. The spins lie 7.3 Å or more apart and hardly couple, so they would be paramagnetic at all but the lowest temperatures."]}, "run_times": {"this_property": ["HSE06 single point with band energies (58 atoms, 6 k-points, bands at 7 k-points, spin-polarised): 2.7 min on 32 vCPUs (Intel Xeon)."]}}